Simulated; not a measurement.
{"formula": "CuGa2(SeO3)4", "space_group": "P2_1/c", "property": "refractive index and optical absorption", "method": {"name": "r²SCAN+rVV10 by independent particles, moved to HSE06's gap, without excitons, local fields, phonons or spin–orbit coupling", "program": "dft", "known_error": "We have no test on magnets, and in our tests on 54 other crystals with direct gaps over 1.2 eV, it missed the refractive index measured below the gap by 3% on average."}, "notes": ["The onsets share the error of HSE06's gap. In our tests on nine magnetic oxides of copper, HSE06's gap was always wider than the measured one, by 1.4 eV on average.", "The remaining notes are on the crystal's structure and ground state.", "Without a U, the gap in r²SCAN+rVV10 of a compound with moments on an open d shell can be several times too narrow.", "r²SCAN+rVV10 can choose the wrong magnetic order, or give one to a crystal that really has none."], "caution": "Some of these results are doubtful; see the notes after them.", "values": {"refractive_index_at_long_wavelengths": 1.82, "electronic_permittivity": 3.32, "refractive_index_at_589_nm": 1.85, "refractive_index_at_589_nm_by_polarisation": {"along b": 1.83, "at 3° from c": 1.85, "nearly perpendicular to the bc plane": 1.86}, "birefringence_at_long_wavelengths": 0.033, "birefringence_at_589_nm": 0.037, "abbe_number": 44, "onset_of_direct_absorption_at_1_per_μm_eV": 4.18, "onset_above_band_gap_eV": 0.18, "onset_of_direct_absorption_at_10_per_μm_eV": 6.51, "direct_absorption_at_589_nm_per_μm": 0, "efficiency_of_an_ideal_solar_cell_0.5_μm_thick_by_direct_absorption_percent": 0.0}, "structure": {"cell": {"a": 16.795, "b": 4.558, "c": 14.849, "beta": 115.64}, "sites": [["Cu", "2a", 0, 0, 0], ["Cu", "2b", 0.5, 0, 0], ["Ga", "4e", 0.0802, 0.0848, 0.7288], ["Ga", "4e", 0.4177, 0.6082, 0.1513], ["Se", "4e", 0.1082, 0.6111, 0.9032], ["Se", "4e", 0.1814, 0.5683, 0.6612], ["Se", "4e", 0.318, 0.0972, 0.985], ["Se", "4e", 0.3931, 0.1361, 0.2987], ["O", "4e", 0.0112, 0.7587, 0.8984], ["O", "4e", 0.0423, 0.1047, 0.3013], ["O", "4e", 0.0945, 0.7067, 0.1441], ["O", "4e", 0.1269, 0.0956, 0.0482], ["O", "4e", 0.1449, 0.6257, 0.3513], ["O", "4e", 0.18, 0.1856, 0.2456], ["O", "4e", 0.3162, 0.6728, 0.5647], ["O", "4e", 0.3534, 0.0983, 0.7118], ["O", "4e", 0.3706, 0.567, 0.4229], ["O", "4e", 0.4076, 0.195, 0.5578], ["O", "4e", 0.4563, 0.5767, 0.7568], ["O", "4e", 0.4916, 0.2209, 0.887]], "relaxed_in": "r²SCAN+rVV10", "starting_structure": "a calculated one from the Materials Project"}, "ground_state": {"method": "r²SCAN+rVV10", "program": "dft", "energy_above_hull_meV_per_atom": 0, "magnetic_order": "antiferromagnetic", "kind_of_order_is_decided_in_this_method": false}, "notes_on_the_results": {"notes": ["Every transition is moved up by 2.26 eV, which makes the least direct gap 4.00 eV, as in HSE06. That is also its band gap.", "The transition across r²SCAN+rVV10's least direct gap, at Γ, is forbidden or nearly so: its Kane energy 2|p|²/m is under 0.01 eV. No transition at that point up to 3.0 eV higher has a mean Kane energy of 1 eV.", "Some polarisation reaches 1 per μm at 4.02 eV, and each has done so by 4.76 eV. But they don't all reach it at once until 5.12 eV.", "Up to 11 eV, the mean ε₂, smoothed by 0.1 eV, has peaks of 0.59 at 5.4 eV, 3.5 at 7.9 eV and 3.9 at 9.0 eV.", "The shift exceeds the gap that it corrects, so the strength of the absorption near the edge is uncertain. Where that absorption is strong, the index is uncertain too, even at long wavelengths. In a magnet one shift for all transitions is crude, and those within an ion's own shell, which colour many such crystals, are missing. Local fields would lower the index and the absorption most for light polarised perpendicular to its layers. In our tests on four layered semiconductors, that index less the one within the layers was 0.2 to 0.6 too high, so a large birefringence may be half the real one, and a small one many times too small or of the wrong sign.", "The remaining notes are on the crystal's structure and ground state.", "The magnetic order is undecided, since the lowest states are too close to rank with confidence.", "The gap depends on the order: in r²SCAN+rVV10 and on the same k-points, another state, with a net moment of 0.5 μB per formula unit, has a gap that is 0.07 eV narrower."]}, "run_times": {"this_property": ["HSE06 single point with band energies (76 atoms, 4 k-points, bands at 3 k-points, spin-polarised): 2.1 min on 32 vCPUs (AMD EPYC).", "r²SCAN+rVV10 single point with independent-particle optics (76 atoms, 48 k-points, 583 bands, k·p interpolation between the k-points, spin-polarised): 7.8 min on 16 vCPUs (AMD EPYC).", "r²SCAN+rVV10 single point with independent-particle optics (76 atoms, 48 k-points, 1 k-point for the optics, 106 empty bands, spin-polarised): 11 min on 16 vCPUs (AMD EPYC).", "Together these used 6.3 vCPU-hours."]}}